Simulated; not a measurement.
{"formula": "C12H14F3NO4SSn", "space_group": "P-1", "property": "relaxed structure and formation energy", "method": {"name": "r²SCAN+rVV10", "program": "dft", "known_error": "On molecular and organic crystals with hydrogen in our tests, none with a Hubbard U, it put 14 formation energies 0.1 eV per atom below their measured enthalpies, and made volumes 5% too small, on average. Its competing phases and elements may have used any of our builds. Put on one zero, their energies agreed within 0.13 meV per atom in nine of ten, but about one magnetic run in fifty ended in another state."}, "notes": ["The values with spin–orbit coupling rest on a further run, with no atom moved. All the others leave it out.", "The hull is built from a list of measured and predicted phases of these elements, in the same method. Most of those were relaxed by a learned potential and then loosely by DFT, which in a few left the potential's cell as it was.", "The formation energy leaves out zero-point energy, which matters with so much hydrogen.", "The cohesive energy is relative to free atoms, and not to free molecules.", "An organic compound can lie far above the hull and still keep, since its bonds change only over high barriers.", "The groups are judged by their atoms' distances, and leave out bonds to metals.", "A label such as H1 counts that element's sites, in the structure's order.", "Our list of phases has no other structure of this formula, so none was compared.", "In a crystal of molecules, the gap in r²SCAN+rVV10 was typically 35 to 45% narrower than by G₀W₀ in our tests."], "caution": "Some of these results are doubtful; see the notes after them.", "values": {"formation_energy_eV_per_atom": -0.466, "energy_above_hull_meV_per_atom": 294, "cohesive_energy_eV_per_atom": 4.65, "band_gap_eV": 2.38, "gap_is_direct": false, "least_direct_gap_eV": 2.44, "density_g_per_cm3": 2.02, "volume_Å3_per_atom": 10.13, "magnetic_order": "none", "formation_energy_with_spin_orbit_eV_per_atom": -0.465, "band_gap_with_spin_orbit_eV": 2.38, "least_direct_gap_with_spin_orbit_eV": 2.44, "covalent_groups_of_non_metals_per_formula_unit": {"C11H14NO": 1, "CF3O3S": 1}, "dimensions_of_bonding": 0, "is_polar": false, "nearest_neighbours_Å": {"H–C": 1.08, "C–O": 1.31, "C–F": 1.33, "N–C": 1.33, "O–S": 1.44, "Sn–O": 2.13}, "neighbours": {"N": "2 C at 1.33 and 1.46 Å (124° apart) and 1 Sn at 2.20 Å", "H1, H2, H3, H4, H5, H6, H7, H8, H9, H10, H11, H12, H13 and H14": "1 C at 1.08 to 1.10 Å", "Sn": "3 O (1 at 2.13, 1 at 2.31 and 1 at 2.74 Å) and 1 N at 2.20 Å [SnO₃N, all to one side, with angles of 67 to 137°; 1 more O at 3.13 Å]", "C1 and C10": "3 H at 1.09 Å and 1 C at 1.52 Å", "C2": "3 F (1 at 1.33 and 2 at 1.34 Å) and 1 S at 1.85 Å", "C3": "1 N at 1.33 Å and 2 C at 1.42 and 1.47 Å", "C4, C8, C9, C11 and C12": "1 H at 1.08 to 1.09 Å and 2 C at 1.38 to 1.42 Å (C–C–C 126 to 132°)", "C5": "1 O at 1.31 Å and 2 C at 1.39 and 1.47 Å", "C6": "2 H at 1.09 Å (106° apart), 1 N at 1.46 Å and 1 C at 1.54 Å (N–C–C 112°)", "C7": "1 H at 1.10 Å and 3 C (2 at 1.52 and 1 at 1.54 Å)", "O1": "1 C at 1.31 Å and 2 Sn at 2.13 and 2.74 Å", "O2": "1 S at 1.48 Å and 1 Sn at 2.31 Å (S–O–Sn 130°)", "O3 and O4": "1 S at 1.44 Å", "S": "3 O (2 at 1.44 and 1 at 1.48 Å) and 1 C at 1.85 Å", "F1, F2 and F3": "1 C at 1.33 to 1.34 Å"}, "shortest_distances_of_other_pairs_Å": {"Sn–C": 3.0}, "lowest_mixture_of_other_formulas": [{"formula": "H2O", "space_group": "R-3", "share_of_atoms": 0.333, "formation_energy_eV_per_atom": -1.067, "structure_is_from": "the Materials Project"}, {"formula": "C", "share_of_atoms": 0.319}, {"formula": "(NH4)2SnF6", "space_group": "P-3m1", "share_of_atoms": 0.236, "formation_energy_eV_per_atom": -1.547, "structure_is_from": "the Materials Project"}, {"formula": "CH4", "space_group": "I-43m", "share_of_atoms": 0.069, "formation_energy_eV_per_atom": -0.258, "structure_is_from": "the Materials Project"}, {"formula": "SnS2", "space_group": "P-3m1", "share_of_atoms": 0.042, "formation_energy_eV_per_atom": -0.521, "structure_is_from": "the Materials Project"}], "energy_above_that_mixture_meV_per_atom": 294}, "structure": {"cell": {"a": 6.033, "b": 9.716, "c": 13.446, "alpha": 78.25, "beta": 78.42, "gamma": 72.93}, "sites": [["N", "2i", 0.1078, 0.2756, 0.3027], ["H", "2i", 0.0397, 0.5875, 0.9366], ["H", "2i", 0.031, 0.2422, 0.0213], ["H", "2i", 0.1058, 0.7402, 0.8516], ["H", "2i", 0.1154, 0.4693, 0.7811], ["H", "2i", 0.2069, 0.4459, 0.1919], ["H", "2i", 0.1834, 0.4212, 0.4907], ["H", "2i", 0.1865, 0.6278, 0.3625], ["H", "2i", 0.3199, 0.1376, 0.1429], ["H", "2i", 0.3926, 0.4173, 0.0042], ["H", "2i", 0.4351, 0.2977, 0.2316], ["H", "2i", 0.3825, 0.7296, 0.9478], ["H", "2i", 0.4537, 0.2453, 0.9654], ["H", "2i", 0.4869, 0.3271, 0.7541], ["H", "2i", 0.4906, 0.2267, 0.5319], ["Sn", "2i", 0.2597, 0.0721, 0.4001], ["C", "2i", 0.0229, 0.2948, 0.0867], ["C", "2i", 0.0219, 0.1316, 0.8352], ["C", "2i", 0.1155, 0.6564, 0.6693], ["C", "2i", 0.2281, 0.517, 0.7192], ["C", "2i", 0.232, 0.7361, 0.5795], ["C", "2i", 0.2576, 0.3272, 0.2123], ["C", "2i", 0.2639, 0.256, 0.1193], ["C", "2i", 0.3488, 0.4234, 0.441], ["C", "2i", 0.3501, 0.5435, 0.3663], ["C", "2i", 0.443, 0.2997, 0.0304], ["C", "2i", 0.4549, 0.4311, 0.7035], ["C", "2i", 0.4658, 0.6966, 0.5347], ["O", "2i", 0.1008, 0.8584, 0.5373], ["O", "2i", 0.1545, 0.9437, 0.2988], ["O", "2i", 0.1637, 0.175, 0.6369], ["O", "2i", 0.2483, 0.9238, 0.7293], ["S", "2i", 0.0815, 0.0639, 0.7113], ["F", "2i", 0.0865, 0.9513, 0.0918], ["F", "2i", 0.1129, 0.731, 0.1715], ["F", "2i", 0.2249, 0.1289, 0.8623]], "relaxed_in": "r²SCAN+rVV10", "before_relaxation": {"source": "a measured one from the Crystallography Open Database", "space_group": "P-1", "cell": {"a": 5.997, "b": 9.897, "c": 13.761, "alpha": 81.04, "beta": 79.28, "gamma": 72.69}, "sites": [["N", "2i", 0.0996, 0.2623, 0.308], ["H", "2i", 0.023, 0.6121, 0.9322], ["H", "2i", 0.0333, 0.23, 0.0448], ["H", "2i", 0.0911, 0.727, 0.8494], ["H", "2i", 0.1378, 0.4978, 0.7614], ["H", "2i", 0.1932, 0.4193, 0.2133], ["H", "2i", 0.1941, 0.4178, 0.483], ["H", "2i", 0.2049, 0.6043, 0.3751], ["H", "2i", 0.3026, 0.1545, 0.1409], ["H", "2i", 0.3793, 0.3936, 0.0243], ["H", "2i", 0.4098, 0.2908, 0.2369], ["H", "2i", 0.4263, 0.7168, 0.9198], ["H", "2i", 0.4711, 0.2358, 0.9984], ["H", "2i", 0.4862, 0.3622, 0.7313], ["H", "2i", 0.4917, 0.2356, 0.5218], ["Sn", "2i", 0.2542, 0.0636, 0.4002], ["C", "2i", 0.024, 0.29, 0.0948], ["C", "2i", 0.029, 0.1565, 0.8274], ["C", "2i", 0.121, 0.674, 0.6637], ["C", "2i", 0.235, 0.5348, 0.71], ["C", "2i", 0.241, 0.7448, 0.5786], ["C", "2i", 0.249, 0.3163, 0.2224], ["C", "2i", 0.251, 0.258, 0.1268], ["C", "2i", 0.34, 0.4171, 0.4455], ["C", "2i", 0.345, 0.5318, 0.3768], ["C", "2i", 0.434, 0.296, 0.0509], ["C", "2i", 0.458, 0.4489, 0.6917], ["C", "2i", 0.47, 0.703, 0.533], ["O", "2i", 0.1028, 0.8655, 0.5394], ["O", "2i", 0.149, 0.9358, 0.2985], ["O", "2i", 0.1659, 0.178, 0.6372], ["O", "2i", 0.2572, 0.9399, 0.7301], ["S", "2i", 0.087, 0.0755, 0.7102], ["F", "2i", 0.043, 0.9299, 0.0978], ["F", "2i", 0.1289, 0.7198, 0.1774], ["F", "2i", 0.2259, 0.1737, 0.8456]]}}, "measured": ["Measured at 100 K: a = 5.997 Å, b = 9.897 Å, c = 13.761 Å, α = 81.04°, β = 79.28° and γ = 72.69° (Sharma et al., Dalton transactions, 2019; COD 7048078). The relaxed volume is 4.3% smaller. In the measured cell, the relaxed fractional coordinates put the farthest atom 0.47 Å from its measured place. One C atom's nearest N in the measured crystal lies at 1.30 Å, and in the relaxed one those two lie 1.33 Å apart. Either the calculation or the measurement may be at fault, since published coordinates are often much less sure than the cell."], "notes_on_the_results": {"notes": ["DFT reaches this structure both by itself and after a learned potential has taken the relaxation's first steps. No distortion of lower symmetry was looked for, except any that an order of spins or orbitals brings, so the crystal may be unstable against one.", "The crystal's relaxation moved far from the starting structure.", "Through its 1 N and 3 O, Sn shares an edge with 1 Sn, and a corner with 1 S. Through its 3 O, S shares a corner with 1 Sn. That count leaves out C and F.", "The strongest bonds, judged by their lengths, form separate SnC₁₂O₄NH₁₄SF₃ groups, and the shortest contact between those is H–H at 2.23 Å. Between atoms other than H it is O–O at 2.73 Å.", "The formation energy is relative to N₂ molecules, H₂ molecules, grey Sn, graphite, O₂ molecules, orthorhombic S₈ and F₂ molecules.", "No moments survive from a start with parallel spins.", "The band gap is indirect, from the zone-boundary point k = (0, 0.5, 0) to a point near k = (0.41, 0.34, 0.43). The least direct gap lies at a point near k = (0.13, 0.39, 0.17). Here k is in the reciprocal axes of the conventional cell."]}, "run_times": {"relaxation_and_ground_state": ["The learned potential PET-MAD, first guess at the structure, which DFT may not use (72 atoms): 64 s on 4 vCPUs (AMD EPYC).", "r²SCAN+rVV10 single point, 3 runs (72 atoms): from 15 s (12 k-points) to 45 s (16 k-points, spin-polarised) on 16 vCPUs (Intel Xeon), summing to 92 s.", "r²SCAN+rVV10 relaxation, 3 runs (72 atoms): from 50 s (64 k-points, 2 steps) to 1.8 min (16 k-points, 17 steps) on 16 vCPUs (Intel Xeon), summing to 3.5 min.", "r²SCAN+rVV10 single point with band energies, 2 runs (72 atoms, 16 k-points): 55 s (bands at 75 k-points) and 70 s (bands at 67 k-points) on 16 vCPUs (Intel Xeon).", "r²SCAN+rVV10+SOC single point with band energies (72 atoms, 12 k-points, bands at 15 k-points): 46 s on 16 vCPUs (Intel Xeon).", "Together these used 2.2 vCPU-hours."]}}